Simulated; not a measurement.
{"formula": "Sr2ZrO4", "space_group": "Pbam", "property": "electric field gradients and quadrupole couplings", "method": {"name": "r²SCAN", "program": "dft", "known_error": "In our tests on 74 crystals, 83 quadrupole couplings of various elements lay typically 10% from the measured ones, and within 25% four times in five, though small ones can be far off."}, "notes": ["The gradients are for atoms at rest. Vzz is the tensor's principal value of largest size. A coupling is the size of eQVzz/h, for the isotope's tabulated quadrupole moment Q (Stone, IAEA, INDC(NDS)-0833, 2021). A site's number counts its element's sites in the structure's order.", "The remaining notes are on the crystal's structure and ground state.", "The gap in r²SCAN is typically 20 to 30% too narrow, by our tests."], "caution": "Some of these results are doubtful; see the notes after them.", "structure": {"cell": {"a": 6.052, "b": 10.252, "c": 3.381}, "sites": [["Sr", "4g", 0.0669, 0.3204, 0], ["Zr", "2b", 0, 0, 0.5], ["O", "4g", 0.2146, 0.0458, 0], ["O", "4h", 0.1322, 0.8139, 0.5]], "relaxed_in": "r²SCAN", "starting_structure": "a calculated one from the Open Quantum Materials Database"}, "values": {"sites": {"Sr": {"Vzz_1e21_V_per_m2": -8.17, "asymmetry": 0.19, "isotope": "87Sr", "quadrupole_coupling_size_MHz": 60.2, "highest_NQR_line_MHz": 10.0}, "Zr": {"Vzz_1e21_V_per_m2": 12.9, "asymmetry": 0.97, "isotope": "91Zr", "quadrupole_coupling_size_MHz": 55.1, "highest_NQR_line_MHz": 14.6}, "O1": {"Vzz_1e21_V_per_m2": 1.36, "asymmetry": 0.86, "Vzz_axis": "along c", "isotope": "17O", "quadrupole_coupling_size_MHz": 0.841, "highest_NQR_line_MHz": 0.227}, "O2": {"Vzz_1e21_V_per_m2": 1.4, "asymmetry": 0.46, "Vzz_axis": "at 88° to its shortest bond (to Zr)", "isotope": "17O", "quadrupole_coupling_size_MHz": 0.869, "highest_NQR_line_MHz": 0.251}}}, "ground_state": {"method": "r²SCAN", "program": "dft", "energy_above_hull_meV_per_atom": 30, "magnetic_order": "none"}, "notes_on_the_results": {"notes": ["By Löwdin's projections, O1's p orbital along the axis of Vzz holds 1.65 electrons, and the two across it 1.68 each on average; O2's p orbital along the axis of Vzz holds 1.65 electrons, and the two across it 1.67 each on average. These counts move charge from anions to cations, so they compare only between sites with like neighbours, and to about 0.03 electron. In our tests an imbalance of under 0.2 electron followed the gradient poorly.", "Where the asymmetry is near 1, Vzz's sign and axis say little.", "The remaining notes are on the crystal's structure and ground state.", "Another structure of this formula, one built by analogy in space group P4_2/ncm, lies 15 meV per atom below the crystal."]}, "run_times": {"this_property": ["r²SCAN single point with electric field gradients (14 atoms, 180 k-points): 11 s on 4 vCPUs (AMD EPYC).", "r²SCAN single point (14 atoms, 180 k-points): 15 s on 4 vCPUs (AMD EPYC).", "Together these used 1.7 vCPU-minutes."]}}